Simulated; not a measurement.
{"formula": "Nb2AlC", "space_group": "P6_3/mmc", "property": "the optical frequencies, with the atoms that move in each", "method": {"name": "lattice dynamics at Γ, starting from the crystal as relaxed in RPBE", "program": "our DFT code", "run_in": "RPBE", "as_run": ["Our DFT code calculated the vibrations at Γ by perturbation theory in RPBE, for the relaxed crystal."], "in_general": "The harmonic frequencies at the zone centre of the primitive cell are calculated in the ground state's own method and magnetic order, for a metal or an insulator. They leave out the longitudinal shift, anharmonicity and the rest of the zone, so they can't show that a crystal is stable. Against 15 or more crystals' measurements, r²SCAN's and HSE06's highest frequency was typically 2 or 3% off, more if soft. Our DFT code gives the force constants, or VASP the forces on displaced atoms, from which our own scripts take them. The scripts impose the crystal's symmetry and the acoustic sum rule, and find the modes."}, "notes": ["Our DFT code calculated the vibrations at Γ by perturbation theory in RPBE, for the relaxed crystal."], "structure": {"cell": {"a": 3.133, "c": 14.018}, "sites": [["Nb", "4f", "1/3", "2/3", 0.5886], ["Al", "2c", "1/3", "2/3", 0.25], ["C", "2a", 0, 0, 0]], "relaxed_in": "RPBE", "starting_structure": "a calculated one from the Materials Project"}, "values": {"lowest_optical_vibration_at_Γ_in_cm⁻¹": 81, "highest_vibration_at_Γ_without_the_longitudinal_shift_in_cm⁻¹": 623}, "notes_on_the_results": {"notes": ["Optical vibrations at Γ in cm⁻¹, each with the element that has the largest share of its kinetic energy: 81 (×2, 94% Nb), 120 (94% Nb), 142 (×2, 54% Al), 174 (×2, 100% Nb), 176 (×2, 88% Al), 189 (×2, 54% Nb), 214 (76% Nb), 243 (100% Nb), 332 (76% Al), 335 (88% Al), 604 (94% C), 606 (94% C), 623 (×2, 94% C), 623 (×2, 94% C).", "Each element's frequency in cm⁻¹, if one of its atoms moved in every primitive cell, all in step, with the other atoms held, as a root mean square over sites and directions: Nb 185, Al 225 and C 600. That leaves out the forces between an atom and its own copies, the nearest 3.1 Å away, so an atom that moved alone could be far faster. The root mean square of all the frequencies at Γ, with the three acoustic ones as zero, is 346 cm⁻¹."]}, "run_times": {"this_calculation": ["Our DFT code, RPBE DFPT Γ-point phonons with their ground state (8 atoms, 1,024 k-points): 42 s on 16 vCPUs (AMD EPYC)."]}}